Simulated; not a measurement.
{"series": "Ir on Cd's site in different crystals", "what_changes": "the host, in order of its band gap", "about": "These values are gathered from the members' own records, and the series may have further members that aren't given here. A pair of members is compared in the methods that have both. The methods disagree on it if two put it in opposite orders, each by more than any stated margin, and it's otherwise too close to tell if one is within that margin. Signs are counted likewise. A percentage is null where the mean size is within the margin. Agreement between methods doesn't show that they're right.", "quantities": [{"quantity": "the donor level, at which it stops being positive, in eV below the conduction-band bottom", "methods_and_checks": ["Each member is one guest atom in a supercell at one k-point, corrected for the cell's size, and usually by a larger cell in r²SCAN, which in narrow gaps has four. With VASP its structures were searched for in PBEsol and relaxed in r²SCAN, with rVV10 where that is named. The hybrids HSE06 and DD-RSH-CAM, in our DFT code, start mainly from those and from each other's, and r²SCAN's levels are set against HSE06's band edges, so the three aren't independent. Spin–orbit coupling is left out. Where an element has several sites, members may be on different ones. A value that isn't settled is left out, and the members' own records have further doubts. On 104 measured levels r²SCAN was 14% of the gap off on average, which passed our mark. It missed on 3d metals on a site and in Ge. On 105 measured levels HSE06 was 13% of the gap off on average, which passed our mark. It missed on 3d metals on a site, on interstitials and in Ge. On 98 measured levels DD-RSH-CAM was 16% of the gap off on average, which passed our mark. It missed on 3d metals on a site, on interstitials, in Ge, on single acceptors, on interstitial hydrogen and on 3d metals. The tests of the method as it's run here weren't blind: the calculation, and our rules for which values count, were refined after results on those cases had been seen, though nothing was fitted to them. In earlier blind tests against measurement, all three passed our mark on hydrogen and missed it on single donors, and r²SCAN passed it on 3d metals and missed it on single acceptors. A level in the gap is never negative, so the tally of signs says nothing here."], "members": [{"member": "CdSe (P6_3mc)", "r²SCAN+rVV10": 0.81, "HSE06": 0.91, "DD-RSH-CAM": 1.39}, {"member": "CdTe (F-43m)", "note": "It was also given starting structures that our other runs suggested, which other members may have lacked.", "r²SCAN+rVV10": 1.1, "HSE06": 1.27, "DD-RSH-CAM": 1.67}, {"member": "CdS (F-43m)", "r²SCAN": 0.99, "HSE06": 1.12, "DD-RSH-CAM": 1.56}, {"member": "CdS (P6_3mc)", "r²SCAN+rVV10": 1.15, "HSE06": 1.25, "DD-RSH-CAM": 1.69}, {"member": "Mg3CdTe4 (P-43m)", "r²SCAN+rVV10": 1.95, "HSE06": 2.1, "DD-RSH-CAM": 2.67}], "agreement": {"margin": 0.05, "all methods": {"on_each_member's_sign": {"agree": 5, "disagree": 0}, "on_each_pair's_order": {"agree": 9, "disagree": 0, "too_close_to_tell": 1}}, "DD-RSH-CAM against HSE06": {"on_each_member's_sign": {"agree": 5, "disagree": 0}, "on_each_pair's_order": {"agree": 9, "disagree": 0, "too_close_to_tell": 1}, "mean_difference": 0.466, "mean_absolute_difference_as_percent_of_the_mean_size": 35.0, "mean_absolute_difference_in_changes_between_members_as_percent_of_their_mean_size": 15.0}, "r²SCAN+rVV10 against HSE06": {"on_each_member's_sign": {"agree": 4, "disagree": 0}, "on_each_pair's_order": {"agree": 5, "disagree": 0, "too_close_to_tell": 1}, "mean_difference": -0.13, "mean_absolute_difference_as_percent_of_the_mean_size": 9.4, "mean_absolute_difference_in_changes_between_members_as_percent_of_their_mean_size": 7.2}}}, {"quantity": "the acceptor level, at which it turns negative, in eV above the valence-band top", "methods_and_checks": ["Each member is one guest atom in a supercell at one k-point, corrected for the cell's size, and usually by a larger cell in r²SCAN, which in narrow gaps has four. With VASP its structures were searched for in PBEsol and relaxed in r²SCAN, with rVV10 where that is named. The hybrids HSE06 and DD-RSH-CAM, in our DFT code, start mainly from those and from each other's, and r²SCAN's levels are set against HSE06's band edges, so the three aren't independent. Spin–orbit coupling is left out. Where an element has several sites, members may be on different ones. A value that isn't settled is left out, and the members' own records have further doubts. On 104 measured levels r²SCAN was 14% of the gap off on average, which passed our mark. It missed on 3d metals on a site and in Ge. On 105 measured levels HSE06 was 13% of the gap off on average, which passed our mark. It missed on 3d metals on a site, on interstitials and in Ge. On 98 measured levels DD-RSH-CAM was 16% of the gap off on average, which passed our mark. It missed on 3d metals on a site, on interstitials, in Ge, on single acceptors, on interstitial hydrogen and on 3d metals. The tests of the method as it's run here weren't blind: the calculation, and our rules for which values count, were refined after results on those cases had been seen, though nothing was fitted to them. In earlier blind tests against measurement, all three passed our mark on hydrogen and missed it on single donors, and r²SCAN passed it on 3d metals and missed it on single acceptors. A level in the gap is never negative, so the tally of signs says nothing here."], "members": [{"member": "CdSe (P6_3mc)", "note": "None was found in each method."}, {"member": "CdTe (F-43m)", "note": "It was also given starting structures that our other runs suggested, which other members may have lacked.", "r²SCAN+rVV10": 1.43, "HSE06": 1.45, "DD-RSH-CAM": 1.68}, {"member": "CdS (F-43m)", "note": "None was found in each method."}, {"member": "CdS (P6_3mc)", "note": "None was found in each method."}, {"member": "Mg3CdTe4 (P-43m)", "r²SCAN+rVV10": 2.12, "HSE06": 2.05, "DD-RSH-CAM": 2.38}], "agreement": {"margin": 0.05, "all methods": {"on_each_member's_sign": {"agree": 2, "disagree": 0}, "on_each_pair's_order": {"agree": 1, "disagree": 0}}, "HSE06 against r²SCAN+rVV10": {"on_each_member's_sign": {"agree": 2, "disagree": 0}, "on_each_pair's_order": {"agree": 1, "disagree": 0}, "mean_difference": -0.025, "mean_absolute_difference_as_percent_of_the_mean_size": 2.5, "mean_absolute_difference_in_changes_between_members_as_percent_of_their_mean_size": 13.0}, "DD-RSH-CAM against r²SCAN+rVV10": {"on_each_member's_sign": {"agree": 2, "disagree": 0}, "on_each_pair's_order": {"agree": 1, "disagree": 0}, "mean_difference": 0.255, "mean_absolute_difference_as_percent_of_the_mean_size": 14.4, "mean_absolute_difference_in_changes_between_members_as_percent_of_their_mean_size": 1.4}}}, {"quantity": "formation energy from the elements at 0 K, with the Fermi level in mid-gap, in eV", "methods_and_checks": ["The guest comes from its element at 0 K, and any atom that it replaces returns to its own, so no compound limits their chemical potentials. The Fermi level is in the middle of HSE06's gap, and each method has its own lowest charge there. The elements have r²SCAN's structures and magnetic orders in each method, but for weak moments and moves worth under 0.05 eV, and any change that r²SCAN found in a larger supercell is added in each. Unless it's noted otherwise, the r²SCAN and rev-vdW-DF2 values are VASP's, shifted by our DFT code's difference from it on single points in r²SCAN. The HSE06 value comes from the same code and supercells as its levels, with no dispersion forces. The rev-vdW-DF2 value comes from single points in VASP on r²SCAN's structures and spins, at each charge within 0.5 eV of the lowest in r²SCAN. HSE06's and rev-vdW-DF2's formation energies haven't been checked against measurements."], "members": [{"member": "CdSe (P6_3mc)", "note": "The charge in mid-gap is 0 in r²SCAN+rVV10, 0 in HSE06, +1 in rev-vdW-DF2. HSE06's value rests on elemental Ir, and a hybrid is poorly suited to a metal with partly filled d bands.", "r²SCAN+rVV10": 3.61, "HSE06": 3.15, "rev-vdW-DF2": 3.39}, {"member": "CdTe (F-43m)", "note": "HSE06's value rests on elemental Ir, and a hybrid is poorly suited to a metal with partly filled d bands. It was also given starting structures that our other runs suggested, which other members may have lacked.", "r²SCAN+rVV10": 3.12, "HSE06": 2.75, "rev-vdW-DF2": 3.1}, {"member": "CdS (F-43m)", "note": "The charge in mid-gap is +1 in r²SCAN, 0 in HSE06, +1 in rev-vdW-DF2. HSE06's value rests on elemental Ir, and a hybrid is poorly suited to a metal with partly filled d bands.", "r²SCAN": 3.33, "HSE06": 3.12, "rev-vdW-DF2": 3.3}, {"member": "CdS (P6_3mc)", "note": "The charge in mid-gap is 0 in r²SCAN+rVV10, 0 in HSE06, +1 in rev-vdW-DF2. HSE06's value rests on elemental Ir, and a hybrid is poorly suited to a metal with partly filled d bands.", "r²SCAN+rVV10": 3.53, "HSE06": 3.1, "rev-vdW-DF2": 3.44}, {"member": "Mg3CdTe4 (P-43m)", "note": "HSE06's value rests on elemental Ir, and a hybrid is poorly suited to a metal with partly filled d bands.", "r²SCAN+rVV10": 3.43, "HSE06": 2.98, "rev-vdW-DF2": 3.49}], "agreement": {"margin": 0.1, "all methods": {"on_each_member's_sign": {"agree": 5, "disagree": 0}, "on_each_pair's_order": {"agree": 4, "disagree": 1, "too_close_to_tell": 5}}, "rev-vdW-DF2 against HSE06": {"on_each_member's_sign": {"agree": 5, "disagree": 0}, "on_each_pair's_order": {"agree": 4, "disagree": 1, "too_close_to_tell": 5}, "mean_difference": 0.324, "mean_absolute_difference_as_percent_of_the_mean_size": 10.7, "mean_absolute_difference_in_changes_between_members_as_percent_of_their_mean_size": 81.9}, "r²SCAN+rVV10 against HSE06": {"on_each_member's_sign": {"agree": 4, "disagree": 0}, "on_each_pair's_order": {"agree": 4, "disagree": 0, "too_close_to_tell": 2}, "mean_difference": 0.427, "mean_absolute_difference_as_percent_of_the_mean_size": 14.3, "mean_absolute_difference_in_changes_between_members_as_percent_of_their_mean_size": 22.0}}}]}